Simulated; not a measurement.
{"title": "In (adatom) + Ga (top layer) → In (top layer) + Ga (adatom), on GaN(11-20), with its path", "sort": "an adatom's exchange into the top layer", "process": "epitaxy on GaN from the vapour, or its doping, pretreatment or contamination", "equation": "In (adatom) + Ga (top layer) → In (top layer) + Ga (adatom)", "surface": "GaN(11-20): the unreconstructed a-plane. It is clean. Before the step it holds one adatom, in the lowest place that was found outside the top layer. The displaced atom ends wherever the lowest path that was found leaves it, which needn't be its own lowest place.", "series": [{"series": "an adatom's exchange into the top layer, as the face changes (dopant: In; its sublattice: cation sites; crystal: GaN; cover: none)", "what_changes": "the face", "here": "(11-20)"}, {"series": "an adatom's exchange into the top layer, as the dopant changes (its sublattice: cation sites; crystal: GaN; face: (11-20); cover: none)", "what_changes": "the dopant", "here": "In"}, {"series": "an adatom's exchange into the top layer, as the crystal changes (dopant: In; its sublattice: cation sites; face: (11-20); cover: none)", "what_changes": "the crystal", "here": "GaN"}], "method": {"slab": "The slab has 5 atomic layers, and was built at the bulk's r²SCAN+rVV10 lattice constants. Its lowest layer is held, as is the underside's ending of H. The top's reconstruction and cover were chosen, and weren't tested against others. For this record DFT relaxed all but the 32 held atoms of the slab's 97 (Ga₄₀InN₄₀H₁₆), in a periodic cell of 11.01 by 10.35 Å at 90° (1.14 nm²) that is 22.5 Å high.", "dft": "Plane-wave PAW DFT in our DFT code, with a cutoff of 510 eV (around which the plane waves fade out), a 2×2 mesh of k-points shifted from Γ by 0.5 and 0.5 of a step, Gaussian smearing of 0.02 eV and a dipole correction. Structures were converged on r²SCAN+rVV10's own forces, to 0.03 eV/Å unless a doubt says otherwise, by our optimiser, in which a learned potential only chooses the next point. Each energy is then a single point with a search for lower electronic states, magnetic ones included. The values in HSE06-D3(BJ), rev-vdW-DF2 and RPBE are such single points on r²SCAN+rVV10's structures, and not those methods' own minima or saddles. RPBE has no dispersion term, so can put a state that dispersion binds, as it does a large adsorbed molecule, far too high.", "search": "Paths were searched with the potential PET-MAD (PET-MAD-S 1.6, learned from r²SCAN without spin), with D3(BJ) added. It relaxed 32 chains of images to 8 given ends, and found 32 paths, repeats included. 3 of the lowest paths were then tried in DFT. The record gives one that runs downhill from the gas if there is one, and otherwise the lowest, preferring those without side reactions. Each saddle has a negative curvature in DFT, and was followed down on both sides. A lower path, or another reaction altogether, may exist.", "zero_point_terms": "They are harmonic, from the vibrations of 7 atoms at and around the reacting bonds, with all the others held. Each is for r²SCAN+rVV10's own states, and needn't suit a method whose value is between others.", "warnings": "The optimiser's points go through the program's interface for dynamics, which can warn of a trajectory's energy whenever the search jumps to an unrelated structure. A real change of electronic state at a given structure shows against its single point, and is then listed as a doubt."}, "known_errors": ["This sort of step hasn't been checked against measurements. Where 17 of our saddles' energies from the gas were set against experiments, mostly for small molecules on silicon and metals, r²SCAN+rVV10 was off by 0.38 eV on average (70% of their mean size), and too low in 16. On the same structures the error was 0.30 eV (55%) in rev-vdW-DF2, 0.28 eV (51%) in RPBE.", "In 94 random steps of this kind, a second search with two to four times the tries found a path more than 0.1 eV lower, or one with no barrier, in 6, where barriers averaged 1.0 eV. Six slower ones hadn't ended, and neither search can find a mechanism that wasn't among its routes.", "On our structures, mostly of non-metals, VASP's single points repeated 133 of r²SCAN+rVV10's barriers to 0.008 eV on average (1% of their mean size), and 159 reaction energies to 0.012 eV (1%). A finer k-mesh moved such values by under 0.01 eV on average (under 1%), and by 0.17 eV at most.", "Energies are electronic ones, extrapolated to no smearing, with no zero-point, thermal or entropy terms and no spin–orbit coupling. They hold for this slab and coverage, and the slab's size wasn't varied for this case."], "doubts": ["Some of these results are doubtful; see the notes after them."], "reacting_bonds": {"site_and_mechanism": "the In adatom takes a top Ga atom's place, and pushes it out onto the surface"}, "outcome": "Two saddles were found on the path.", "values": [{"quantity": "barrier", "definition": "The energy of saddle 2 less that of the surface before the step. It's the path's largest rise from a minimum to a later saddle.", "eV": {"r²SCAN+rVV10": 2.19, "HSE06-D3(BJ)": 2.32, "rev-vdW-DF2": 2.08, "RPBE": 2.05}, "agreement": "The slab's 3 methods with dispersion span 0.24 eV, or 11% of r²SCAN+rVV10's value.", "zero_point_term_to_add_eV": {"r²SCAN+rVV10": -0.04}}, {"quantity": "reverse barrier", "definition": "The energy of saddle 2 less that of the path's end. It's the largest such rise on the way back from the path's end.", "eV": {"r²SCAN+rVV10": 0.9, "HSE06-D3(BJ)": 0.98, "rev-vdW-DF2": 0.87, "RPBE": 0.82}, "agreement": "The slab's 3 methods with dispersion span 0.11 eV, or 12% of r²SCAN+rVV10's value.", "zero_point_term_to_add_eV": {"r²SCAN+rVV10": -0.02}}, {"quantity": "reaction energy", "definition": "The energy of the path's end less that of the surface before the step. It's negative where the step releases energy. The product is the minimum in which this path ends, and may not be the lowest.", "eV": {"r²SCAN+rVV10": 1.3, "HSE06-D3(BJ)": 1.34, "rev-vdW-DF2": 1.21, "RPBE": 1.22}, "agreement": "The slab's 3 methods with dispersion agree on the sign, and span 0.13 eV, or 10% of r²SCAN+rVV10's value. RPBE, without dispersion, has the same sign as r²SCAN+rVV10.", "zero_point_term_to_add_eV": {"r²SCAN+rVV10": -0.01}}, {"quantity": "reaction energy to the lowest product found", "definition": "The same equation's energy, to the lowest product found, which DFT relaxed from a like state that this or another case had reached on the same face. This case's series take this value. In it Ga10 is bonded to N4, In97, Ga6 and Ga22; In97 is bonded to N12, N7, N24 and Ga10.", "eV": {"r²SCAN+rVV10": 1.09, "HSE06-D3(BJ)": 1.12, "rev-vdW-DF2": 1.02, "RPBE": 1.05}, "agreement": "The slab's 3 methods with dispersion agree on the sign, and span 0.10 eV, or 9% of r²SCAN+rVV10's value. RPBE, without dispersion, has the same sign as r²SCAN+rVV10."}], "rate_constants": {"about": "log₁₀ of rates in s⁻¹ over one saddle at one site, by harmonic transition-state theory. Each takes its method's energies, and r²SCAN+rVV10's quantum vibrations of the atoms that the zero-point terms cover, with those under 50 cm⁻¹ raised to that. The spread is that of the methods with dispersion. It isn't the whole error, since tunnelling, other paths, anharmonic motion and the other atoms' entropy are left out. None is given where a barrier is too low for the theory, or from a molecule that the method binds by under 3kT. They haven't been checked against measurements, and aren't rates of growth or etching.", "tables": [{"of": "From the surface before the step over saddle 2.", "rates": [{"celsius": 700, "log10_per_second": {"r²SCAN+rVV10": 1.5, "HSE06-D3(BJ)": 0.9, "rev-vdW-DF2": 2.1, "RPBE": 2.3}, "spread_in_decades": 1.2}, {"celsius": 900, "log10_per_second": {"r²SCAN+rVV10": 3.5, "HSE06-D3(BJ)": 2.9, "rev-vdW-DF2": 4.0, "RPBE": 4.1}, "spread_in_decades": 1.1}, {"celsius": 1100, "log10_per_second": {"r²SCAN+rVV10": 4.8, "HSE06-D3(BJ)": 4.4, "rev-vdW-DF2": 5.3, "RPBE": 5.4}, "spread_in_decades": 0.9}]}, {"of": "Backwards from the path's end over saddle 2.", "rates": [{"celsius": 700, "log10_per_second": {"r²SCAN+rVV10": 8.1, "HSE06-D3(BJ)": 7.6, "rev-vdW-DF2": 8.2, "RPBE": 8.5}, "spread_in_decades": 0.6}, {"celsius": 900, "log10_per_second": {"r²SCAN+rVV10": 8.9, "HSE06-D3(BJ)": 8.5, "rev-vdW-DF2": 9.0, "RPBE": 9.2}, "spread_in_decades": 0.5}, {"celsius": 1100, "log10_per_second": {"r²SCAN+rVV10": 9.4, "HSE06-D3(BJ)": 9.1, "rev-vdW-DF2": 9.5, "RPBE": 9.7}, "spread_in_decades": 0.4}]}]}, "states": {"about": "All of these are r²SCAN+rVV10's, unless a key names another method. An atom's number is its place in the cell, and a bonded neighbour is any atom within about 1.3 times the sum of the covalent radii, which at a saddle can be a mere contact. Energies count from the surface before the step, with any arriving gas far away. An imaginary wavenumber is from DFT's curvature along a direction that the optimiser's model gave, so its size is a lower limit. Atoms' moments are Hirshfeld's. A slab's gap and edges are those of the whole thin slab at its k-points, surface states and underside included, so they aren't the material's own. Those points omit Γ, so they can overstate even the slab's gap, and serve only to compare states. The dipole is the whole cell's, and is positive where its positive end is on top.", "in_order": [{"state": "the surface before the step", "is": "a minimum", "energy_eV": 0.0, "bonded_neighbours_Å": {"Ga14": "N11 1.86, N16 1.87, N28 1.96, In97 2.91", "In97": "N12 2.45, Ga2 2.86, Ga14 2.91, Ga30 3.23"}, "bader_charges_e": {"Ga14": 1.41, "In97": 0.45}, "moments_muB": {"cell": 1.0, "In97": 0.32, "Ga2": 0.18, "Ga14": 0.16}, "gap_eV": {"r²SCAN+rVV10": 0.99, "HSE06-D3(BJ)": 1.36}, "band_edges_from_the_vacuum_eV": {"r²SCAN+rVV10": {"highest_filled": -4.68, "lowest_empty": -3.69}, "HSE06-D3(BJ)": {"highest_filled": -4.74, "lowest_empty": -3.38}}, "dipole_e_Å": 0.21}, {"state": "the path's start", "is": "a minimum", "energy_eV": 0.0}, {"state": "saddle 1", "is": "a saddle", "energy_eV": 0.26, "imaginary_wavenumber_per_cm": 23, "bonded_neighbours_Å": {"Ga14": "N16 1.89, N11 1.90, N28 2.02, In97 2.83", "In97": "N12 2.39, Ga14 2.83"}, "bader_charges_e": {"Ga14": 1.27, "In97": 0.43}, "moments_muB": {"cell": 1.0, "In97": 0.47, "Ga14": 0.25}, "gap_eV": {"r²SCAN+rVV10": 1.16, "HSE06-D3(BJ)": 1.52}, "dipole_e_Å": 0.14, "other_bonds_since_the_reactants": "Ga2–In97 parted"}, {"state": "intermediate 1", "is": "a minimum", "energy_eV": 0.0, "other_bonds_since_the_reactants": "N8–In97 and Ga10–In97 formed, and Ga2–In97 parted"}, {"state": "saddle 2", "is": "a saddle", "energy_eV": 2.19, "imaginary_wavenumber_per_cm": 90, "bonded_neighbours_Å": {"Ga14": "N11 1.87, N16 2.36", "In97": "N28 2.26, N16 2.34, N12 2.53"}, "bader_charges_e": {"Ga14": 0.71, "In97": 0.97}, "moments_muB": {"cell": 1.0, "Ga14": 0.39, "In97": 0.22}, "gap_eV": {"r²SCAN+rVV10": 0.92, "HSE06-D3(BJ)": 1.32}, "dipole_e_Å": 0.1, "other_bonds_since_the_reactants": "N16–In97 and N28–In97 formed, and Ga2–In97, Ga14–N16 and Ga14–N28 parted"}, {"state": "the path's end", "is": "a minimum", "energy_eV": 1.3, "bonded_neighbours_Å": {"Ga14": "N11 1.90, Ga13 2.67, Ga29 3.01, Ga9 3.11", "In97": "N16 2.11, N28 2.26, N11 2.35"}, "bader_charges_e": {"Ga14": 0.65, "In97": 1.1}, "moments_muB": {"cell": 1.0, "In97": 0.61}, "gap_eV": {"r²SCAN+rVV10": 1.14, "HSE06-D3(BJ)": 1.61}, "dipole_e_Å": 0.22, "other_bonds_since_the_reactants": "N11–In97, Ga13–Ga14, N16–In97 and N28–In97 formed, and Ga2–In97, N12–In97, Ga14–N16, Ga14–N28 and Ga14–In97 parted"}]}, "structures": {"about": "Positions in Å of the reacting groups and the atoms that hold them, with the vacuum along +z. The slab is periodic in its plane, so two bonded atoms may be printed a cell apart. The minima and saddles are r²SCAN+rVV10's.", "the path's start": "Ga2 6.33 10.46 13.66; Ga9 11.74 5.32 13.45; N11 11.94 7.13 13.65; N12 6.46 7.15 13.66; Ga13 4.76 7.93 13.43; Ga14 10.22 7.85 13.56; N16 10.06 9.71 13.63; N28 9.18 7.14 12.06; Ga29 12.85 7.79 12.11; Ga30 7.37 7.79 12.02; In97 7.85 8.54 15.13", "saddle 1": "Ga2 6.25 10.51 13.43; Ga9 11.72 5.34 13.46; N11 11.90 7.14 13.66; N12 6.47 7.12 13.68; Ga13 4.77 7.90 13.44; Ga14 10.13 7.84 13.70; N16 10.07 9.73 13.65; N28 9.18 7.15 12.06; Ga29 12.82 7.78 12.13; Ga30 7.39 7.78 12.05; In97 7.99 7.44 15.50", "saddle 2": "Ga2 6.26 10.51 13.42; Ga9 11.75 5.36 13.48; N11 12.24 7.09 13.78; N12 6.56 7.16 13.63; Ga13 4.82 7.92 13.44; Ga14 11.34 8.17 15.02; N16 10.06 9.64 13.70; N28 9.09 7.12 12.04; Ga29 12.88 7.80 12.15; Ga30 7.32 7.79 11.91; In97 8.97 7.64 14.24", "the path's end": "Ga2 6.26 10.51 13.44; Ga9 11.74 5.24 13.40; N11 12.11 7.05 13.78; N12 6.45 7.13 13.65; Ga13 4.77 7.91 13.53; Ga14 13.62 7.20 14.92; N16 10.06 9.85 13.72; N28 9.17 7.13 12.08; Ga29 12.84 7.79 12.07; Ga30 7.36 7.77 12.09; In97 9.91 7.78 14.11"}, "notes_on_the_results": {"doubts": ["The program warned of the electronic state or energy of saddle 2 (unconfirmed state)."]}, "run_times": ["relaxations with the learned potential PET-MAD and D3(BJ), 5 runs (97 atoms): 38 to 133 s each on 8 vCPUs (AMD EPYC).", "r²SCAN+rVV10 relaxation in our DFT code, with the learned potential PET-MAD choosing the steps, 4 runs (97 atoms): 243 to 646 s each on 16 vCPUs (AMD EPYC, Intel Xeon).", "r²SCAN+rVV10 single point in our DFT code, with a search for lower electronic states, 9 runs (97 atoms): 112 to 445 s each on 16 vCPUs (AMD EPYC, Intel Xeon).", "search for the step's paths with the learned potential PET-MAD and D3(BJ) (97 atoms): 2,337 s on 16 vCPUs (AMD EPYC).", "r²SCAN+rVV10 search for saddles and their ends in our DFT code, with the learned potential PET-MAD choosing the steps (97 atoms): 6,176 s on 16 vCPUs (AMD EPYC).", "rev-vdW-DF2 single point in our DFT code, with a search for lower electronic states, 2 runs (97 atoms): 139 to 142 s each on 16 vCPUs (AMD EPYC).", "RPBE single point in our DFT code, with a search for lower electronic states, 2 runs (97 atoms): 114 to 161 s each on 16 vCPUs (AMD EPYC).", "HSE06-D3(BJ) single point in our DFT code, with a search for lower electronic states (97 atoms): 34 s on one H100.", "HSE06-D3(BJ) single point in our DFT code, with a search for lower electronic states (97 atoms): 33 s on one H200.", "rev-vdW-DF2 single points on 3 structures in our DFT code, with a search for lower electronic states (97 atoms): 596 s on 16 vCPUs (Intel Xeon).", "RPBE single points on 3 structures in our DFT code, with a search for lower electronic states (97 atoms): 468 s on 16 vCPUs (AMD EPYC).", "HSE06-D3(BJ) single points on 3 structures in our DFT code, with a search for lower electronic states (97 atoms): 61 s on one H200.", "r²SCAN+rVV10 force constants by finite differences in our DFT code, 4 runs (97 atoms): 766 to 1,171 s each on 16 vCPUs (AMD EPYC)."]}